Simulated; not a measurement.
{"material": "amorphous SiO₂/largely crystalline HfO₂ with an oxide layer of 75% Ge and 25% Po", "family": "dipole layers between amorphous silica and largely crystalline hafnia", "design": {"dopant": "Po", "codopant": "Ge", "share": 75}, "added_cations_1e14_per_cm2": {"Ge": 5.44, "Po": 1.81}, "method": "Learned potentials made this structure. NEP89 quenched the two films, and PET-MAD relaxed them, and then, with every mass set to 25 u, melted the middle of the stack at 5000 K, held it at 3200 K for 4.5 ps, cooled it to 1400 K in 9 ps and then to 100 K, and relaxed it. r²SCAN at 500 eV (PAW, Γ point, dipole correction) then relaxed it for up to 12 steps, towards 0.12 eV/Å. Atoms tagged 0 stayed where the potentials put them, and those tagged 2 moved as one body. The undoped stacks' and crystalline oxides' values were calculated beforehand in the DFT code, with the same PAW files. A threshold shift is the vacuum step of a blank, which is the same stack with a layer of HfO₂, less this stack's.", "check_against_measurements": "This method missed its check: for six elements, differences between mean shifts were 0.32 V off, where 0.25 was allowed and predicting no change gives 0.44. That supports a large change's direction, and not its size. The other quantities are unchecked. No measured shift was compared for Ge. No measured shift was compared for Po.", "limits": "There is no silicon channel, gate metal or fixed charge, and the layer was put at the interface by hand. The potentials have no explicit long-range electrostatics. PET-MAD's energies favour large dipoles more than r²SCAN's do, so it probably exaggerates differences between layers. The slab's free faces can set its gap. The melt's height is fixed by an assumed volume for each oxide, which the added thickness mostly repeats.", "note": "This is one small glass. Its step scatters from glass to glass by 0.6 to 1.2 V, depending on the layer, so only the mean of many is a prediction. A state's shares are as the DFT code divides it among the atoms, and another division would give other shares.", "zero_of_the_shifts": "The blank only adds HfO₂ to HfO₂, which should shift nothing, yet its vacuum step lies 0.26 ± 0.05 V from that of the stack with no layer, for an unknown cause. So the zero of these shifts is unsure by about that much, and those from the blank were mostly more negative than the measured ones.", "threshold_shift_of_all_cells_V": {"mean": -0.609, "standard_error": 0.074, "cells": 126, "mean_from_the_stack_with_no_layer": -0.348}, "r2SCAN": {"vacuum_step_hafnia_less_silica_eV": -1.966, "slab_gap_eV": 2.861, "highest_filled_state_shares": {"Si": 0.01, "O": 0.93, "Hf": 0.05, "Ge": 0.01, "Po": 0.0}, "lowest_empty_state_shares": {"Si": 0.0, "O": 0.45, "Hf": 0.06, "Ge": 0.02, "Po": 0.47}, "threshold_shift_V": 0.426, "largest_force_left_eV_per_angstrom": 0.219, "dopants": {"Ge": {"effective_coordination_number": 4.03, "oxygen_bond_angstrom": 1.761, "share_of_its_oxygens_on_Si": 0.42, "share_of_its_oxygens_on_Hf": 0.58}, "Po": {"effective_coordination_number": 3.62, "oxygen_bond_angstrom": 2.086, "share_of_its_oxygens_on_Si": 0.25, "share_of_its_oxygens_on_Hf": 0.62}}, "Si_O_Si_bridges": 39, "oxygens_on_one_Si": 18, "O_O_bonds": 0}, "structure_from_the_learned_potentials": {"cell_angstrom": [10.5, 10.5, 30.0], "elements": "Si O Si O O O O Si Si Si O Si Si O O O O O Si O O O Si Si O O Si O O Si Si O Si O O O O O Si O O Si O O O O O Si Si O O O O Si Si O O O O O O Si Si O O O O Si O Si O O O Hf Hf O Hf Hf O Hf Hf O O O O O O O O O Hf Hf Hf O O O O O O O Hf Hf Hf Hf O O O O Hf O O O Hf O O Hf O O O O O Hf O O O O O Hf O O O O Hf O Hf Hf Hf Hf O O O O O Hf O O Ge Ge O O Ge Ge O Ge O O O O O O O Po Ge O O Po O O", "tags": "111110010000110110011101010101100001001110000101001011000001110010111011222111211211211111222111121211121212111112122212112122121112111112111221111111111111111111111111", "positions_angstrom": [[7.36, 5.598, 10.034], [9.267, 2.143, 13.381], [0.91, 3.527, 10.746], [10.411, 2.286, 10.907], [7.15, 0.38, 9.876], [4.228, 0.771, 6.244], [3.615, 0.023, 8.598], [10.198, 6.349, 10.436], [8.544, 1.323, 6.36], [1.654, 8.799, 6.864], [7.317, 7.693, 6.341], [6.32, 3.353, 6.396], [6.166, 4.887, 12.833], [5.567, 2.279, 10.485], [10.498, 6.438, 8.785], [6.351, 5.531, 11.348], [8.593, 6.429, 10.621], [3.289, 8.769, 6.695], [4.272, 9.977, 7.213], [4.717, 10.244, 10.791], [0.211, 0.177, 12.542], [8.814, 7.436, 14.157], [1.027, 1.058, 6.075], [6.086, 3.324, 9.352], [3.034, 5.487, 8.261], [6.635, 0.57, 12.399], [7.544, 6.204, 6.984], [0.234, 7.211, 11.689], [8.376, 9.32, 8.224], [7.049, 2.726, 16.721], [8.542, 3.429, 14.021], [3.107, 3.1, 7.37], [0.102, 6.146, 7.205], [7.594, 2.522, 5.811], [7.888, 10.376, 5.944], [2.013, 2.232, 19.774], [9.104, 5.886, 6.676], [1.35, 9.315, 8.406], [0.288, 0.731, 11.044], [9.709, 10.409, 10.174], [2.037, 3.4, 11.947], [2.081, 4.222, 7.905], [1.308, 1.248, 7.681], [0.946, 4.78, 6.898], [2.177, 1.953, 5.297], [7.542, 3.997, 9.691], [8.712, 1.345, 8.004], [5.977, 0.753, 10.921], [7.343, 9.203, 6.944], [6.665, 4.953, 6.403], [2.631, 9.627, 16.056], [1.139, 9.95, 5.817], [5.184, 10.231, 16.228], [4.045, 5.825, 9.455], [8.544, 0.18, 9.128], [5.803, 9.532, 7.336], [6.145, 2.661, 7.874], [0.892, 7.412, 6.556], [7.179, 6.339, 8.562], [7.198, 3.689, 13.124], [0.058, 4.846, 10.928], [9.954, 0.778, 13.865], [2.012, 0.276, 8.792], [4.918, 3.121, 5.559], [3.038, 8.23, 11.67], [10.025, 1.533, 5.715], [1.739, 0.594, 10.337], [2.693, 7.658, 13.147], [5.137, 4.637, 9.275], [3.613, 2.255, 6.07], [4.558, 7.378, 9.52], [8.872, 10.232, 14.452], [2.135, 9.83, 22.854], [9.141, 8.159, 23.984], [0.402, 5.722, 22.376], [0.368, 3.955, 21.05], [9.086, 2.759, 21.724], [0.052, 6.426, 13.702], [9.151, 4.733, 22.882], [2.442, 2.858, 17.921], [5.873, 8.052, 20.204], [7.392, 6.914, 24.112], [8.147, 3.005, 15.549], [7.495, 1.312, 21.621], [5.64, 1.767, 23.559], [3.975, 1.429, 18.073], [7.553, 9.229, 20.618], [3.86, 4.203, 17.73], [9.056, 4.783, 18.968], [9.18, 10.087, 18.743], [3.882, 0.432, 23.391], [7.384, 0.431, 23.403], [5.639, 8.168, 23.978], [4.046, 8.893, 20.611], [3.922, 3.775, 21.364], [1.526, 3.564, 9.267], [3.762, 1.228, 21.562], [3.894, 9.354, 24.694], [0.339, 6.46, 20.374], [9.142, 1.763, 23.575], [0.445, 0.596, 19.596], [1.729, 7.758, 16.297], [7.421, 0.731, 19.544], [3.902, 5.726, 22.375], [3.544, 6.308, 20.361], [2.141, 1.767, 23.557], [7.484, 6.563, 20.403], [2.13, 7.26, 22.178], [7.52, 5.766, 18.08], [5.715, 1.794, 19.998], [9.222, 1.846, 19.878], [6.676, 7.439, 16.363], [2.191, 2.811, 21.759], [5.652, 4.74, 22.872], [4.639, 4.302, 12.966], [0.381, 0.429, 23.402], [5.632, 7.259, 22.172], [3.892, 6.912, 24.115], [5.603, 6.721, 18.659], [0.387, 9.349, 24.703], [5.808, 9.838, 19.059], [3.703, 6.035, 18.316], [7.381, 9.352, 24.703], [0.302, 9.144, 20.526], [2.151, 4.737, 22.873], [0.392, 6.908, 24.121], [7.398, 3.827, 21.334], [7.407, 5.724, 22.374], [0.482, 1.341, 21.594], [4.029, 7.884, 13.975], [0.936, 1.286, 17.646], [5.641, 9.832, 22.842], [5.029, 8.409, 15.556], [0.235, 9.245, 16.62], [2.152, 8.164, 20.247], [9.106, 8.083, 20.213], [5.679, 2.828, 21.769], [2.138, 8.162, 23.983], [1.446, 4.611, 18.38], [0.558, 1.135, 14.956], [2.261, 10.096, 19.401], [9.145, 7.256, 22.176], [9.135, 9.826, 22.857], [4.167, 0.331, 19.744], [2.286, 5.988, 13.203], [8.758, 7.611, 18.232], [4.505, 1.28, 16.378], [7.603, 6.563, 15.097], [1.419, 8.134, 14.021], [6.78, 3.978, 17.711], [3.116, 4.723, 12.28], [4.628, 8.491, 10.936], [2.032, 7.402, 18.382], [0.159, 4.927, 19.453], [3.7, 7.082, 16.529], [5.65, 2.459, 15.888], [2.846, 1.828, 15.946], [3.222, 5.581, 10.802], [6.351, 5.975, 14.031], [8.371, 5.591, 16.283], [0.67, 6.304, 15.61], [8.729, 9.296, 16.85], [1.538, 0.455, 16.18], [6.509, 8.922, 14.304], [6.174, 8.153, 11.646], [7.622, 9.243, 12.748], [9.511, 4.719, 13.836], [7.429, 1.398, 17.608]]}, "structure_after_r2SCAN": {"cell_angstrom": [10.5, 10.5, 30.0], "elements": "Si O Si O O O O Si Si Si O Si Si O O O O O Si O O O Si Si O O Si O O Si Si O Si O O O O O Si O O Si O O O O O Si Si O O O O Si Si O O O O O O Si Si O O O O Si O Si O O O Hf Hf O Hf Hf O Hf Hf O O O O O O O O O Hf Hf Hf O O O O O O O Hf Hf Hf Hf O O O O Hf O O O Hf O O Hf O O O O O Hf O O O O O Hf O O O O Hf O Hf Hf Hf Hf O O O O O Hf O O Ge Ge O O Ge Ge O Ge O O O O O O O Po Ge O O Po O O", "tags": "111110010000110110011101010101100001001110000101001011000001110010111011222111211211211111222111121211121212111112122212112122121112111112111221111111111111111111111111", "positions_angstrom": [[7.39, 5.649, 10.039], [9.272, 2.354, 13.381], [0.978, 3.61, 10.781], [10.487, 2.355, 10.937], [7.22, 0.38, 9.996], [4.228, 0.771, 6.244], [3.615, 0.023, 8.598], [10.234, 6.399, 10.426], [8.544, 1.323, 6.36], [1.654, 8.799, 6.864], [7.317, 7.693, 6.341], [6.32, 3.353, 6.396], [6.204, 5.099, 12.82], [5.577, 2.323, 10.465], [10.498, 6.438, 8.785], [6.33, 5.684, 11.302], [8.629, 6.47, 10.626], [3.289, 8.769, 6.695], [4.272, 9.977, 7.213], [4.759, 10.282, 10.744], [0.13, 0.272, 12.527], [8.798, 7.632, 13.757], [1.027, 1.058, 6.075], [6.095, 3.368, 9.337], [3.034, 5.487, 8.261], [6.533, 0.674, 12.462], [7.544, 6.204, 6.984], [0.317, 7.311, 11.62], [8.376, 9.32, 8.224], [7.164, 3.306, 16.633], [8.697, 3.743, 13.961], [3.107, 3.1, 7.37], [0.102, 6.146, 7.205], [7.594, 2.522, 5.811], [7.888, 10.376, 5.944], [2.14, 2.82, 19.661], [9.104, 5.886, 6.676], [1.35, 9.315, 8.406], [0.309, 0.792, 11.02], [9.75, 10.458, 10.14], [2.084, 3.55, 12.01], [2.081, 4.222, 7.905], [1.308, 1.248, 7.681], [0.946, 4.78, 6.898], [2.177, 1.953, 5.297], [7.541, 4.036, 9.722], [8.712, 1.345, 8.004], [5.974, 0.824, 10.938], [7.343, 9.203, 6.944], [6.665, 4.953, 6.403], [2.731, 10.074, 16.014], [1.139, 9.95, 5.817], [5.338, 10.81, 15.87], [4.059, 5.859, 9.435], [8.544, 0.18, 9.128], [5.803, 9.532, 7.336], [6.145, 2.661, 7.874], [0.892, 7.412, 6.556], [7.179, 6.339, 8.562], [7.354, 4.011, 13.084], [0.096, 4.908, 10.922], [10.001, 1.008, 13.84], [2.012, 0.276, 8.792], [4.918, 3.121, 5.559], [3.145, 8.277, 11.599], [10.025, 1.533, 5.715], [1.764, 0.606, 10.343], [2.821, 7.867, 13.127], [5.13, 4.657, 9.258], [3.613, 2.255, 6.07], [4.628, 7.402, 9.48], [8.933, 10.497, 14.506], [2.198, 10.462, 22.772], [9.204, 8.791, 23.902], [0.465, 6.354, 22.293], [0.431, 4.579, 20.936], [9.15, 3.388, 21.642], [0.086, 6.71, 13.659], [9.214, 5.365, 22.799], [2.552, 3.436, 17.821], [5.947, 8.674, 20.123], [7.455, 7.546, 24.03], [8.335, 3.51, 15.531], [7.553, 1.958, 21.54], [5.703, 2.399, 23.476], [4.075, 1.929, 17.9], [7.638, 9.878, 20.539], [3.996, 4.734, 17.737], [9.146, 5.496, 18.776], [9.255, 10.74, 18.614], [3.946, 1.063, 23.309], [7.447, 1.063, 23.32], [5.702, 8.799, 23.895], [4.117, 9.5, 20.518], [3.989, 4.396, 21.294], [1.583, 3.578, 9.297], [3.824, 1.847, 21.478], [3.957, 9.985, 24.612], [0.391, 7.079, 20.291], [9.205, 2.395, 23.492], [0.517, 1.193, 19.487], [1.651, 8.223, 16.237], [7.49, 1.352, 19.471], [3.965, 6.358, 22.292], [3.54, 6.895, 20.3], [2.204, 2.399, 23.474], [7.544, 7.204, 20.362], [2.194, 7.892, 22.095], [7.523, 6.413, 17.87], [5.768, 2.402, 19.91], [9.294, 2.472, 19.795], [6.435, 7.77, 16.372], [2.261, 3.428, 21.67], [5.715, 5.371, 22.789], [4.712, 4.419, 12.941], [0.444, 1.061, 23.319], [5.696, 7.891, 22.089], [3.955, 7.544, 24.032], [5.604, 7.288, 18.669], [0.45, 9.981, 24.62], [5.88, 10.438, 18.949], [3.728, 6.578, 18.277], [7.444, 9.984, 24.62], [0.346, 9.77, 20.427], [2.214, 5.369, 22.79], [0.455, 7.54, 24.039], [7.465, 4.459, 21.249], [7.47, 6.355, 22.292], [0.565, 1.959, 21.496], [4.155, 8.314, 13.886], [1.085, 1.81, 17.498], [5.704, 10.464, 22.76], [4.92, 8.899, 15.554], [0.184, 9.624, 16.576], [2.204, 8.773, 20.163], [9.154, 8.679, 20.147], [5.747, 3.453, 21.686], [2.201, 8.794, 23.9], [1.559, 5.195, 18.317], [0.705, 1.43, 14.795], [2.326, 10.695, 19.321], [9.208, 7.888, 22.094], [9.198, 10.458, 22.774], [4.229, 0.936, 19.65], [2.451, 6.204, 13.266], [8.677, 8.248, 18.179], [4.676, 1.841, 16.222], [7.433, 7.192, 14.89], [1.545, 8.41, 13.959], [6.901, 4.575, 17.584], [3.17, 4.88, 12.312], [4.725, 8.535, 10.868], [2.059, 7.973, 18.329], [0.224, 5.556, 19.34], [3.644, 7.566, 16.463], [5.777, 3.07, 15.771], [3.003, 2.375, 15.759], [3.244, 5.665, 10.795], [6.292, 6.216, 13.982], [8.4, 6.356, 16.082], [0.661, 6.716, 15.605], [8.734, 9.865, 16.811], [1.781, 1.022, 16.051], [6.732, 8.922, 14.343], [6.303, 8.279, 11.6], [7.673, 9.434, 12.653], [9.782, 4.913, 13.749], [7.459, 1.967, 17.527]]}, "run_times": ["melt and quench of 2 cells with the learned potential PET-MAD, 64 runs (168 atoms): 3,401 to 5,595 s each on 4 vCPUs (AMD EPYC, Intel Xeon).", "r²SCAN relaxation, 128 runs (168 atoms): 415 to 2,333 s each on 16 vCPUs (AMD EPYC, Intel Xeon).", "HSE06 single point, 4 runs (168 atoms): 967 to 1,011 s each on 16 vCPUs (AMD EPYC)."]}